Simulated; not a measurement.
{"formula": "Ga4SnS7", "space_group": "Pc", "property": "relaxed structure and ground state", "method": {"name": "LAK", "program": "VASP 6.6.1", "in_general": "The crystal is relaxed with density functional theory in VASP, a plane-wave PAW code, using LAK, a meta-GGA functional, with spin. DFT starts from a learned potential's guess (PET-MAD or PET-OMat) where that lies near the starting structure, and from the starting structure too where the guess goes far. A few collinear magnetic orders are tried wherever a moment survives, and the relaxation keeps the starting symmetry unless such an order lowers it. All this is at 0 K, for perfectly ordered crystals, without zero-point energy, spin–orbit coupling, a Hubbard U or long-range dispersion forces. VASP gives the energies, forces and stresses, and our own optimiser moves the atoms and the cell, with the stress corrected for the finite cutoff."}, "caution": "Some of these results are doubtful; see the notes after them.", "structure": {"cell": {"a": 7.424, "b": 6.471, "c": 12.641, "beta": 106.41}, "sites": [["Ga", "2a", 0, 0.0673, 0], ["Ga", "2a", 0.2528, 0.4191, 0.5099], ["Ga", "2a", 0.3726, 0.2516, 0.2437], ["Ga", "2a", 0.5063, 0.0811, 0.0001], ["Sn", "2a", 0.8506, 0.3727, 0.2039], ["S", "2a", 0.0936, 0.0734, 0.191], ["S", "2a", 0.218, 0.2495, 0.9308], ["S", "2a", 0.3674, 0.4159, 0.6934], ["S", "2a", 0.4771, 0.2566, 0.4373], ["S", "2a", 0.6017, 0.0685, 0.1913], ["S", "2a", 0.734, 0.2619, 0.9547], ["S", "2a", 0.968, 0.2653, 0.4389]], "relaxed_in": "LAK", "starting_structure": "a measured one from the Crystallography Open Database", "before_relaxation": {"space_group": "Pc", "cell": {"a": 7.269, "b": 6.361, "c": 12.408, "beta": 106.56}, "sites": [["Ga", "2a", 0, 0.0627, 0], ["Ga", "2a", 0.2514, 0.4225, 0.5097], ["Ga", "2a", 0.3738, 0.2488, 0.2437], ["Ga", "2a", 0.5075, 0.0757, 0.0021], ["Sn", "2a", 0.8498, 0.3801, 0.1976], ["S", "2a", 0.0915, 0.0692, 0.1931], ["S", "2a", 0.2169, 0.2449, 0.9285], ["S", "2a", 0.368, 0.4135, 0.6951], ["S", "2a", 0.4828, 0.2634, 0.4391], ["S", "2a", 0.6094, 0.0647, 0.1948], ["S", "2a", 0.7327, 0.2652, 0.9536], ["S", "2a", 0.9613, 0.2716, 0.4375]]}}, "values": {"volume_Å3_per_atom": 24.27, "density_g_per_cm3": 3.55, "formation_energy_eV_per_atom": -0.835, "band_gap_eV": 2.9, "least_direct_gap_eV": 3.08, "magnetic_order": "none"}, "measured": ["Measured at an unlisted temperature: a = 7.269 Å, b = 6.361 Å, c = 12.408 Å and β = 106.56° (Luo et al., Chemistry of Materials, 2014; COD 4001920). The relaxed volume is 5.9% larger. In the measured cell, the relaxed fractional coordinates put every atom within 0.09 Å of its measured place."], "notes_on_the_results": {"notes": ["Relaxed Ga₄SnS₇: space group Pc, 24 atoms in the primitive cell, 24.27 Å³ per atom, 3.55 g/cm³", "Neighbours: Ga1, Ga2, Ga3 and Ga4 have 4 S at 2.23 to 2.36 Å [GaS₄ tetrahedron, angles 104 to 117°]. Sn has 4 S at 2.67 to 3.11 Å [SnS₄, all to one side, with angles of 77 to 153°]. S1, S5 and S7 have 2 Ga at 2.28 to 2.32 Å (104 to 107° apart) and 1 Sn at 2.67 to 2.93 Å. S2 and S4 have 3 Ga at 2.31 to 2.36 Å. S3 has 2 Ga at 2.23 and 2.24 Å (105° apart). S6 has 2 Ga at 2.26 and 2.28 Å (108° apart) and 1 Sn at 3.11 Å. The shortest Ga–Ga distance is 3.55 Å and Ga–Sn 3.61 Å.", "Formation energy: −0.835 eV per atom, from α-Ga (space group Cmce), grey Sn (space group Fd-3m) and orthorhombic S₈ (space group Fddd).", "Magnetism: no moments survive from a start with parallel spins.", "Band gap (LAK): 2.90 eV, indirect, from the zone-boundary point k = (0.5, 0, 0) to Γ. The least direct gap is 3.08 eV, at Γ. Here k is in the reciprocal axes of the conventional cell.", "With the PAW file Sn_sv_GW, LAK's forces can be rough on this run's grid, so the atoms' positions and the cell may be slightly off, and with them the gap and its edges' k-points."], "on_the_method": {"caveats": ["With the PAW file Sn_sv_GW, LAK's forces can be rough on this run's grid, so the atoms' positions and the cell may be slightly off, and with them the gap and its edges' k-points."]}}, "run_times": {"this_calculation": ["The learned potential PET-MAD, first guess at the structure, which DFT may not use (24 atoms): 11 s on 4 vCPUs (AMD EPYC).", "VASP, LAK single point, 2 runs (24 atoms): 6.2 min (12 k-points, spin-polarised, light settings) and 10 min (36 k-points) on 16 vCPUs.", "The learned potential PET-OMat, finite-difference Hessian to precondition DFT's relaxation (24 atoms): 11 s on 4 vCPUs (AMD EPYC).", "VASP, LAK relaxation (24 atoms, 12 k-points, 23 steps): 48 min on 16 vCPUs (AMD EPYC).", "VASP, LAK single point with band energies (24 atoms, 18 k-points, bands at 89 k-points): 23 min on 16 vCPUs (AMD EPYC).", "Together these used 23 vCPU-hours."]}}